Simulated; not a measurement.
{"formula": "Ag2BeSnS4", "space_group": "I-4", "property": "surface energy and band edges", "of": {"face": "(1 1 2)", "terminations": ["half a plane of S, with S at 0.29 Å and 2 S at 0.42 Å beneath it as cut", "half a plane of S, with Ag2BeSn at 2.11 Å beneath it as cut"]}, "method": {"name": "r²SCAN on a slab", "program": "dft"}, "notes": ["The cut leaves half of one plane on each side, and a face that ends in a whole plane can have very different values.", "The cut breaks 5.6 Ag–S (2.55 to 2.57 Å), 2.8 Sn–S (2.42 Å) and 0.9 Be–S (2.12 Å) bonds per nm², for the two new faces together.", "The slab's two sides differ, so its energy and stress are their means, and any pair of numbers is in the order of the terminations.", "The slab is bare and stoichiometric. A learned potential (PET-OMat) chose its cut.", "The values leave out spin–orbit coupling.", "The remaining notes are on the crystal's structure and ground state.", "r²SCAN puts Cu's and Ag's filled d levels too high, so such a compound's gap is typically 0.6 to 1.1 eV too narrow, and can close."], "caution": "Some of these results are doubtful; see the notes after them.", "structure": {"cell": {"a": 5.734, "c": 10.32}, "sites": [["Ag", "2a", 0, 0, 0], ["Ag", "2c", 0, 0.5, 0.25], ["Be", "2b", 0, 0, 0.5], ["Sn", "2d", 0, 0.5, 0.75], ["S", "8g", 0.2079, 0.2273, 0.6133]], "relaxed_in": "r²SCAN", "starting_structure": "a calculated one from the Alexandria database", "slab": {"atoms": 96, "thickness_A": 19.1, "surface_cell": {"a": 8.11, "b": 13.13, "gamma": 90.0}}}, "values": {"mean_surface_energy_J_per_m2": null, "ionisation_energy_eV": null, "electron_affinity_eV": null}, "ground_state": {"method": "r²SCAN", "program": "dft", "energy_above_hull_meV_per_atom": 2, "magnetic_order": "none"}, "notes_on_the_results": {"notes": ["As cut, the slab has an electric field inside, from a polar cut or from charge that passes between its sides, and it wasn't relaxed. Another termination of this face needn't have one. Such a field tilts a slab's levels, and makes its energy depend on its thickness. So its figures are unreliable, and none is given as a value."], "on_the_method": {"known_error": "None applies, since it gives no value."}}, "run_times": {"this_property": ["The learned potential PET-OMat, first guess at the structure, which DFT may not use (8 atoms): 12 s on 4 vCPUs (AMD EPYC).", "The learned potential PET-OMat, screening and relaxations of candidate slabs, 6 runs (at most 128 atoms): from 66 s (1 face) to 9.2 min (14 faces) on 16 vCPUs, summing to 17 min.", "r²SCAN single point, 35 runs: from 15 s (32 atoms, 6 k-points, cell with vacuum) to 16 min (96 atoms, 35 k-points, cell with vacuum) on 16 vCPUs, summing to 80 min.", "r²SCAN single point, 12 runs: from 11 s (8 atoms, 96 k-points) to 52 s (32 atoms, 8 k-points, cell with vacuum) on 4 vCPUs (Intel Xeon), summing to 5.1 min.", "r²SCAN relaxation in a fixed cell, 6 runs (cell with vacuum): from 22 s (48 atoms, 6 k-points, 6 steps) to 75 s (48 atoms, 12 k-points, 7 steps) on 16 vCPUs, summing to 4.6 min.", "r²SCAN single point with band energies, 3 runs (48 atoms, cell with vacuum): from 89 s to 2.1 min (both of those: 15 k-points, bands at 22 k-points) on 16 vCPUs (Intel Xeon), summing to 5.2 min.", "r²SCAN single point with band energies, 2 runs (8 atoms, bands at 1 k-point): 9 s (5×5×5 k-mesh) and 10 s (4×4×4 k-mesh) on 4 vCPUs (Intel Xeon).", "HSE06 single point with band energies (8 atoms, 5×5×5 k-mesh, bands at 3 k-points): 51 s on 16 vCPUs (Intel Xeon).", "HSE06 single point, 3 runs (32 atoms, 6 k-points, cell with vacuum): 2.5 to 3.1 min each on 16 vCPUs (Intel Xeon), summing to 8.2 min.", "Together these used 31 vCPU-hours.", "These runs were for 11 cuts of its faces together."]}}